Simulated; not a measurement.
{"formula": "Ag2CdSnSe3S", "space_group": "Cm", "property": "second-order optical susceptibility", "method": {"name": "r²SCAN perturbation theory to third order, for the electrons at low frequency with the ions held, on the structure from r²SCAN+rVV10", "program": "The DFT code, with our own scripts for the figures over directions", "known_error": "The error of these figures isn't known, since our tests against measurement counted no such run."}, "notes": ["The response has local fields but no excitons, and keeps r²SCAN's own gap, which is about 0.3 eV on its k-mesh, though a mesh can miss the band edges.", "Where a cation has a lone pair, as Pb, Bi and Sn can, r²SCAN can greatly overstate the polar distortion, as it did in PbTiO₃ and Sn₂P₂S₆.", "The values leave out spin–orbit coupling.", "The remaining notes are on the crystal's structure and ground state.", "r²SCAN+rVV10 puts Cu's and Ag's filled d levels too high, so such a compound's gap is typically 0.6 to 1.1 eV too narrow, and can close."], "caution": "Some of these results are doubtful; see the notes after them.", "structure": {"cell": {"a": 8.29, "b": 8.4, "c": 7.368, "beta": 123.9}, "sites": [["Ag", "4b", 0, 0.2329, 0], ["Cd", "2a", 0.4971, 0, 0.4806], ["Sn", "2a", 1.0028, 0, 0.4867], ["Se", "2a", 0.6324, 0, 0.2278], ["Se", "4b", 0.1202, 0.2434, 0.7351], ["S", "2a", 0.1245, 0, 0.253]], "relaxed_in": "r²SCAN+rVV10", "starting_structure": "a calculated one from the Open Quantum Materials Database"}, "values": {"powder_d_pm_per_V": null, "largest_d_with_pump_and_harmonic_polarised_alike_pm_per_V": null}, "ground_state": {"method": "r²SCAN+rVV10", "program": "dft", "energy_above_hull_meV_per_atom": 18, "magnetic_order": "none"}, "notes_on_the_results": {"notes": ["This run failed a check, so its figures are only in these notes, as calculated, and aren't given as values. In r²SCAN+rVV10 the gap is only 0.24 eV, under our limit of 0.3 eV, below which a response of third order may be far off. In r²SCAN+rVV10 the least direct gap is only 0.24 eV, under our limit of 0.7 eV, below which a response of third order depends strongly on the gap, and may not be converged.", "d = χ⁽²⁾/2 in pm/V, with x along a, y along b and z normal to both: d₁₁ = −98.2, d₁₃ = −88.8, d₃₂ = +30.0, d₁₂ = −24.8, d₃₁ = −14.2, d₃₃ = −3.88, and symmetry gives the rest.", "Kurtz and Perry's root mean square over orientations, as for a powder, is 85.8 pm/V. With the pump and its harmonic polarised alike, d reaches 146 pm/V, at θ = 48° from z and φ = 0° from x.", "The electrons' refractive index at low frequency is 2.937 for light polarised at θ = 37° from z and φ = 180° from x; 2.967 along b; 2.998 at θ = 53° from z and φ = 0° from x (x lies along a, and z is normal to a and b). Miller's ratio, the powder's d over the cube of the mean susceptibility of 7.81, is 0.180 pm/V. The run bounds its own numerical error at 1.03 pm/V in an entry of d."]}, "run_times": {"this_property": ["r²SCAN DFPT Raman tensors and χ⁽²⁾ with their ground state (8 atoms, 48 k-points, 384-point k-mesh for the density and further k-points of its own for the field's response): 33 min on 16 vCPUs (AMD EPYC)."]}}